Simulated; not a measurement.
{"fragment": "CO", "formula": "CO", "covered_by": "N*, 19 in the cell, or 13.9 a nm²", "face": "γ-TiAl(110)", "about": "Part of a network of reactions for the thermal atomic layer deposition of TiAl on itself. The slab was cut from the crystal at rev-vdW-DF2's lattice (a = 2.808, c = 4.064 Å), and is 8.4 Å thick, with its lowest 57% of atoms held and Al outermost. Its indices are those of the usual four-atom cell, whose a is √2 times that one. In rev-vdW-DF2 it had the lowest surface energy, by only 1 to 3%, of 8 endings of 5 low-index faces that aren't polar, each in its smallest cell, at chemical potentials midway between those of the film's equilibria with its two neighbouring solids. In rev-vdW-DF2's tests of this slab with Cl, CO and an adatom, a finer k-mesh than the energies' moved an energy of adsorption by up to 0.02 eV (1.3%), a wider cell (where the site was the same) by 0.02 eV (1.4%), and more held layers by 0.09 eV (6.0%), where the percentages are of those energies' mean size. The film is taken to be this form of the crystal, though it may grow in another, or be amorphous. The clean slab has no moment in rev-vdW-DF2, but r²SCAN+rVV10 has a magnetic state that is 5 meV an atom lower, which isn't used.", "method": "Plane-wave PAW DFT in our DFT code. rev-vdW-DF2 made the structures and vibrations, from starts that learned potentials proposed, and r²SCAN+rVV10, optB88-vdW and RPBE are single points on those structures. optB88-vdW is close kin to rev-vdW-DF2, so their agreement shows little. RPBE has no dispersion, so it binds large fragments too weakly, to the slab and to each other. A star marks what is adsorbed. Energies are electronic, with no zero-point energy unless they say so. PET-MAD ran with D3 dispersion. The slab is Al48Ti36, with its lowest 48 atoms held, in a cell of 1.37 nm² by 22.5 Å, with a dipole correction. Its k-mesh is 2×2 shifted for structures and 3×3 for energies, which are extrapolated from a Gaussian smearing of 0.2 eV. Each energy had a search for lower electronic states. rev-vdW-DF2's also tested for a magnet, and the other methods have spin only where it found one. In a bond or a structure the slab's atoms are marked (s) and the layer's (l), and z is from the slab's highest atom under the layer alone. Atoms count as bonded within 1.22 times the sum of their covalent radii plus 0.1 Å, and hollows of different stacking aren't told apart. Wavenumbers are with the slab held still, so by the reduced mass the stretch of a bond to one of its atoms is too low, by up to about half where that atom is much the lighter. The layer is held still too, so the stretch of a heavy atom's bond to one of its light atoms can be several times too low. The layer's copies are spectators, and whatever the equation names is added to them. Every structure has that same count, which stay whole on the slab but are arranged anew, and its energy is taken against the layer alone, as its own search arranged it, which needn't be the lowest way. What is added can squeeze the spectators into the rest of a small cell, which can cost more than on a wide face at this coverage. Only a metal atom that is added, bare or in a complex, may bond to spectators, and not if one of its ligands is their like. Any other bond to one counts as another species, and so as another step. Whether such a layer would form, or last at a process's temperature, isn't tested here.", "the_layer_alone_in_rev-vdW-DF2": {"copies_by_their_bonds": {"N to 2 Al and 2 Ti": 7, "N to 2 Al and 1 Ti": 6, "N to 2 Al and 4 Ti": 3, "N to 3 Al and 2 Ti": 2, "N to 3 Al and 3 Ti": 1}, "copies_under_a_slab_atom": 13, "it_rebuilds_the_face": "It moves atoms of the slab by up to about 1.5 Å."}, "known_errors": ["Against 9 binding energies of H, O and small molecules on Ru, Rh and Ir, derived from measurements, the mean absolute error was 0.33 eV (29% of the mean size) in rev-vdW-DF2, 0.49 (43%) in r²SCAN+rVV10, 0.33 (29%) in optB88-vdW and 0.29 (25%) in RPBE. In rev-vdW-DF2, all of them were too strong. RPBE's error is mostly that of NH₃ and two alkanes, which it binds too weakly or not at all. In rev-vdW-DF2, 7 differences between them of over 0.2 eV (0.61 on average) were 25% off, and 100% had the right sign. So rev-vdW-DF2 missed our pass mark (0.2 eV and 25%, with differences under 50% off and 85% right in sign). Trends between faces are barely tested. No measured case had a halogen, a precursor or a large ligand, or was on Mo or a compound.", "That check is of clean faces. Among spectators only two values were checked, water's binding among O on Ru and CO's barrier to burning among O on Rh (with 0.44 of a layer, against the measured 0.5), and the mean absolute error was 0.18 eV (20% of the mean size) in rev-vdW-DF2, 0.33 (37%) in r²SCAN+rVV10, 0.18 (21%) in optB88-vdW and 0.27 (30%) in RPBE. These are too few for a pass.", "A lower arrangement may exist. A fragment that is no step's reactant has seldom had such a start.", "Of 161 random states and tops on covered faces, a search twice as long from another seed found one lower by over 0.1 eV for 29 (18%), by 1.12 eV at most, and only a higher one for 25. It found one for 1 of the 2 that had none.", "In 14 random cases with no spin in the narrower cells, VASP's r²SCAN+rVV10 gave the saddles' heights over their two ends within 0.008 eV of this program's on average (1.0% of their mean size), and 0.04 eV at worst."], "search": "The learned potential PET-MAD relaxed 124 starts, and then 96 changes to the lowest. Some were set aside, as two spectators came within bonding distance (30 starts); one of the slab's atoms left its site (11 starts); it bonded to a spectator (3 starts); it broke up (2 starts). Another learned potential relaxed the lowest again. DFT relaxed 2 of the proposed structures.", "reaction": "CO(g) → CO*", "its_energy_eV": {"covered": {"rev-vdW-DF2": -2.64, "r²SCAN+rVV10": -3.02, "optB88-vdW": -2.76, "RPBE": -2.05, "range": "0.97 eV, 37% of their mean size (0.38 eV without RPBE)", "signs": "agree"}, "clean": {"rev-vdW-DF2": -1.6, "r²SCAN+rVV10": -1.69, "optB88-vdW": -1.58, "RPBE": -0.9}}, "rise_from_the_clean_face_eV": {"rev-vdW-DF2": -1.03, "r²SCAN+rVV10": -1.32, "optB88-vdW": -1.18, "RPBE": -1.15, "range": "0.29 eV, 25% of their mean size (0.29 eV without RPBE)", "signs": "agree"}, "in_rev-vdW-DF2": {"bonded": "C to 1 Al and 2 Ti; O to 2 Al", "bonded_on_the_clean_face": "C to 2 Al and 2 Ti; O to 1 Al", "bonds_to_the_slab_Å": {"C1–Ti(s)": [1.98, 2.14], "C1–Al(s)": [2.08], "O2–Al(s)": [1.85, 1.93]}, "own_bonds_Å": {"C1–O2": 1.48}, "bader_charge_e": "not given, as its basins were doubtful", "work_function_eV": {"the_layer_alone": 4.09, "with_it": 4.1}, "wavenumbers_cm-1": "272 384 434 461 512 820", "to_the_nearest_spectators_Å": ["C1–N(l) 2.63", "C1–N(l) 2.99", "O2–N(l) 3.03"], "structure_Å": "C1 0.00 0.00 -0.84; O2 -1.06 0.29 0.15; Ti(s) -0.12 -1.81 -1.97; Ti(s) 1.15 0.65 -2.31; Al(s) -0.89 1.88 -0.79; Al(s) -2.20 -1.24 -0.14; N(l) -2.07 -1.02 -2.11; N(l) 0.67 -0.79 -3.65; N(l) -2.21 2.01 -2.07"}, "notes_on_the_results": {"doubts": ["CO*, with the layer, moves an atom of the slab by about 1.66 Å, so it doesn't simply lie on the face as that was cut."]}, "run_times": ["a search for a fragment's layers with the learned potential PET-MAD (108 atoms): 4,782 s on 16 vCPUs (AMD EPYC).", "anneals by molecular dynamics, and relaxations with a learned potential, and not DFT (103 atoms): 100 s on one shared H100.", "relaxations with a learned potential, and not DFT, 2 runs (103 to 105 atoms): 1 to 2 s each on one shared H100.", "rev-vdW-DF2 relaxation of a slab in our DFT code, 7 runs (103 to 105 atoms): 64 to 137 s each on 16 vCPUs (AMD EPYC, Intel Xeon).", "rev-vdW-DF2 single point on a slab in our DFT code, with a search for lower electronic states, 3 runs (103 to 105 atoms): 31 to 396 s each on 16 vCPUs (AMD EPYC, Intel Xeon).", "a search for a fragment's poses with the learned potential PET-MAD (86 atoms): 202 s on 16 vCPUs (AMD EPYC).", "a search for a fragment's poses among spectators with the learned potential PET-MAD (105 atoms): 1,135 s on 16 vCPUs (AMD EPYC).", "r²SCAN+rVV10 single point on a slab in our DFT code, with a search for lower electronic states, 2 runs (103 to 105 atoms): 159 to 180 s each on 16 vCPUs (AMD EPYC).", "optB88-vdW single point on a slab in our DFT code, with a search for lower electronic states, 2 runs (103 to 105 atoms): 63 to 84 s each on 16 vCPUs (AMD EPYC, Intel Xeon).", "RPBE single point on a slab in our DFT code, with a search for lower electronic states, 2 runs (103 to 105 atoms): 61 to 63 s each on 16 vCPUs (AMD EPYC, Intel Xeon).", "rev-vdW-DF2 force constants of an adsorbate by finite differences in our DFT code (105 atoms): 186 s on 16 vCPUs (AMD EPYC)."]}